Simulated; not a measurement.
{"formula": "Cd2Ge2As3P", "space_group": "C2", "property": "relaxed structure and formation energy", "method": {"name": "r²SCAN+rVV10", "program": "dft", "known_error": "On compounds with a large volume per atom in our tests, it missed measured formation enthalpies by 0.06 eV per atom and volumes by 1.7% on average. Its competing phases and elements may have used any of our builds. Put on one zero, their energies agreed within 0.13 meV per atom in nine of ten, but about one magnetic run in fifty ended in another state."}, "notes": ["A learned potential took the relaxation's first steps, and DFT finished it. No distortion of lower symmetry was looked for, except any that an order of spins or orbitals brings, so the crystal may be unstable against one.", "The hull is built from a list of measured and predicted phases of these elements, in the same method. Most of those were relaxed by a learned potential and then loosely by DFT, which in a few left the potential's cell as it was.", "A label such as As1 counts that element's sites, in the structure's order.", "The formation energy is relative to hcp Cd, diamond Ge, grey As and black P (measured enthalpies usually start from red P or else from white P, which lies higher).", "Our list of phases has no other structure of this formula, so none was compared."], "caution": "Some of these results are doubtful; see the notes after them.", "structure": {"cell": {"a": 12.538, "b": 5.921, "c": 5.879, "beta": 117.47}, "sites": [["Cd", "4c", 0.1205, 0, 0.8608], ["Ge", "4c", 0.1236, 0.5125, 0.3781], ["As", "2a", 0, 0.2878, 0], ["As", "4c", 0.2505, 0.2608, 0.7244], ["P", "2b", 0, 0.7225, 0.5]], "relaxed_in": "r²SCAN+rVV10", "before_relaxation": {"source": "a calculated one from the Open Quantum Materials Database", "space_group": "C2", "cell": {"a": 12.77, "b": 6.007, "c": 5.974, "beta": 117.31}, "sites": [["Cd", "4c", 0.1214, 0, 0.8633], ["Ge", "4c", 0.1228, 0.515, 0.3795], ["As", "2a", 0, 0.2895, 0], ["As", "4c", 0.25, 0.2609, 0.7243], ["P", "2b", 0, 0.7277, 0.5]]}}, "values": {"formation_energy_eV_per_atom": -0.136, "energy_above_hull_meV_per_atom": 2, "cohesive_energy_eV_per_atom": 3.08, "band_gap_eV": 0.44, "gap_is_direct": true, "least_direct_gap_eV": 0.44, "density_g_per_cm3": 5.37, "volume_Å3_per_atom": 24.2, "magnetic_order": "none", "dimensions_of_bonding": 3, "is_polar": true, "nearest_neighbours_Å": {"Ge–P": 2.34, "Ge–As": 2.43, "Cd–P": 2.55}, "neighbours": {"Cd": "1 P at 2.55 Å and 3 As (1 at 2.62, 1 at 2.63 and 1 at 2.64 Å) [CdPAs₃ tetrahedron, angles 104 to 118°]", "Ge": "1 P at 2.34 Å and 3 As (2 at 2.43 and 1 at 2.44 Å) [GePAs₃ tetrahedron]", "As1": "2 Ge at 2.44 Å and 2 Cd at 2.64 Å", "As2": "2 Ge at 2.43 Å and 2 Cd at 2.62 and 2.63 Å", "P": "2 Ge at 2.34 Å and 2 Cd at 2.55 Å"}, "shortest_distances_of_other_pairs_Å": {"Cd–Cd": 3.91, "Cd–Ge": 3.96, "Ge–Ge": 3.97}, "lowest_mixture_of_other_formulas": [{"formula": "CdGeAs2", "space_group": "I-42d", "share_of_atoms": 0.75, "formation_energy_eV_per_atom": -0.132, "structure_is_from": "the Materials Project"}, {"formula": "CdGeP2", "space_group": "I-42d", "share_of_atoms": 0.25, "formation_energy_eV_per_atom": -0.157, "structure_is_from": "the Materials Project"}], "energy_above_that_mixture_meV_per_atom": 2}, "notes_on_the_results": {"notes": ["With a gap as narrow as this crystal's, r²SCAN+rVV10 can put the wrong valley lowest, as it does in Ge.", "Through its 3 As and 1 P, Cd shares corners with 4 Cd (Cd–P/As–Cd 100 to 104°) and 8 Ge. Through its 3 As and 1 P, Ge shares corners with 8 Cd and 4 Ge (Ge–P/As–Ge 114 to 116°).", "No moments survive from a start with parallel spins.", "The band gap is direct, at Γ.", "In r²SCAN+rVV10, a gap as narrow as this crystal's is often half the real one, or less."]}, "run_times": {"relaxation_and_ground_state": ["The learned potential PET-MAD, first guess at the structure, which DFT may not use (8 atoms): 12 s on 4 vCPUs (AMD EPYC).", "r²SCAN+rVV10 single point, 3 runs (8 atoms): from 10 s (48 k-points, spin-polarised) to 18 s (240 k-points) on 4 vCPUs (AMD EPYC), summing to 42 s.", "r²SCAN+rVV10 relaxation (8 atoms, 96 k-points, 5 steps): 7 s on 16 vCPUs (AMD EPYC).", "r²SCAN+rVV10 single point with band energies (8 atoms, 135 k-points, bands at 172 k-points): 28 s on 16 vCPUs (Intel Xeon).", "r²SCAN+rVV10 single point with band energies (8 atoms, 135 k-points, bands at 5 k-points): 10 s on 4 vCPUs (AMD EPYC).", "Together these used 14 vCPU-minutes."]}}